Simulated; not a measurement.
{"material": "amorphous Ti₇₃Al₂₇ oxide", "nominal_atomic_percent": {"Al": 9.42, "O": 65.1, "Ti": 25.48}, "how_its_cells_were_made": "The learned potential PET-MAD-S 1.6 cooled 6 melts of about 102 atoms (starting temperature 3000 to 3300 K) at 67 to 74 K/ps, with its pressure corrected to DFT's, to 45% of their starting temperature, and then to 300 K in a few ps. VASP, in r²SCAN+rVV10 without spin, then relaxed each glass's atoms and volume at 0 K. Springs kept the hot anions from pairing. So fast a quench leaves more disorder than a real glass has, and the composition may really crystallise or unmix.", "cell": "Number 1 of 5. One cell's values scatter about the glass's.", "atoms_in_the_cell": {"Al": 10, "O": 67, "Ti": 26}, "structure": {"method": "A learned potential's quench, last relaxed in r²SCAN+rVV10 by our DFT code.", "cubic_cell_side_angstrom": 10.408, "positions_angstrom": {"Al": [[0.84, 2.62, 1.69], [8.63, 3.18, 3.61], [10.0, 0.47, 3.22], [0.69, 7.27, 0.86], [4.52, 4.45, 8.69], [7.08, 0.94, 9.13], [10.19, 10.07, 7.2], [6.3, 6.59, 7.73], [1.66, 4.86, 9.8], [7.85, 8.1, 6.05]], "O": [[5.4, 6.13, 1.22], [1.24, 8.95, 0.93], [4.98, 0.88, 0.4], [9.43, 7.39, 4.99], [5.7, 10.39, 8.48], [4.26, 8.35, 0.03], [7.9, 2.69, 5.17], [8.2, 10.16, 9.82], [1.92, 8.37, 4.23], [2.71, 0.59, 10.04], [7.36, 2.17, 10.41], [1.23, 5.94, 4.61], [1.1, 9.53, 6.17], [3.25, 4.28, 7.45], [3.59, 9.56, 2.38], [6.33, 4.32, 8.53], [4.85, 1.79, 3.18], [2.09, 6.83, 9.63], [4.03, 9.37, 5.01], [5.32, 2.78, 6.33], [1.3, 0.15, 3.41], [8.03, 6.7, 7.15], [3.43, 4.16, 5.1], [9.86, 1.3, 6.52], [6.83, 5.48, 3.59], [0.82, 3.67, 5.74], [1.71, 3.85, 2.79], [6.48, 10.29, 2.24], [7.46, 1.83, 7.62], [6.06, 8.14, 6.76], [8.62, 0.09, 4.25], [9.04, 5.45, 9.49], [6.86, 7.18, 9.39], [6.32, 0.23, 5.71], [9.26, 9.79, 2.01], [10.01, 2.19, 3.16], [0.93, 5.52, 0.9], [2.47, 6.79, 6.52], [5.15, 3.26, 0.99], [0.15, 7.35, 7.32], [1.73, 3.07, 10.35], [6.09, 5.3, 6.28], [9.77, 3.5, 1.12], [3.61, 8.99, 8.02], [7.29, 8.07, 4.33], [3.55, 0.61, 6.72], [8.57, 9.56, 6.76], [4.22, 2.59, 8.82], [9.85, 2.58, 9.06], [2.87, 6.91, 2.07], [7.62, 4.99, 0.88], [2.75, 1.83, 4.87], [9.61, 7.82, 10.36], [4.55, 6.89, 4.4], [4.6, 6.31, 8.39], [7.76, 7.58, 1.97], [9.32, 4.83, 3.57], [4.62, 4.35, 3.13], [0.28, 10.22, 8.87], [1.64, 2.09, 7.75], [0.43, 0.99, 0.85], [10.18, 6.97, 2.5], [0.84, 4.81, 8.11], [2.65, 1.87, 1.9], [7.22, 2.97, 2.55], [3.49, 4.78, 10.16], [8.85, 4.21, 7.08]], "Ti": [[0.78, 7.59, 5.59], [7.98, 6.74, 0.18], [6.13, 4.59, 1.97], [6.92, 3.57, 6.97], [5.09, 9.73, 6.62], [6.04, 1.65, 1.84], [3.39, 2.89, 3.44], [3.6, 2.48, 6.6], [1.03, 1.53, 9.35], [3.71, 2.42, 0.11], [2.07, 4.92, 6.12], [0.62, 5.32, 2.93], [8.45, 6.63, 3.47], [4.27, 9.94, 9.63], [8.6, 3.57, 10.28], [3.46, 8.07, 3.46], [10.35, 2.98, 7.16], [7.97, 0.95, 5.87], [9.55, 5.84, 7.82], [9.74, 9.73, 0.13], [2.15, 10.36, 1.68], [3.84, 6.61, 0.56], [5.19, 5.32, 4.66], [7.69, 9.3, 2.95], [2.49, 10.33, 5.13], [3.07, 7.32, 8.15]]}}, "density": {"method": "The volume that VASP's r²SCAN+rVV10 gave after the learned potential's quench.", "known_error": "It was 4% from the measured density (root mean square) in 45 oxide glasses and dense films.", "g_per_cm3": 3.81}, "thermal_conductivity": {"method": "Calculated by the harmonic theory of Allen and Feldman, in r²SCAN+rVV10 without spin, by our plane-wave PAW DFT code. That relaxed the cell's atoms again at its volume, to 0.003 eV/Å, and found its force constants by perturbation theory, at 500 eV and Γ. They were interpolated to 4×4×4 wavevectors, with the long-ranged forces of the Born charges. A mode's diffusivity sums its couplings to the others by the heat flux, and we gave that sum's delta function a Gaussian's standard deviation of 1.3 meV, which is four spacings of the lower half of the modes. The modes have Bose–Einstein statistics, and the structure is frozen at every temperature. Anharmonicity, the long free paths of sound waves, any electrons' heat and a film's interfaces are left out.", "known_error": "It usually reads low, and it failed its check on films. For about 55 bulk oxide glasses at room temperature, it gave a median 0.8 of the measured value, and 0.65 to 1.1 for eight in ten. About a quarter of those were measured as diffusivities, which we multiplied by our own heat capacities. For 19 oxide and nitride films the median was 0.8 too, but that range was 0.5 to 1.6, and it predicted the changes between one laboratory's films no better than assuming none. In–Zn and In–Ga–Zn oxides read 0.45 to 0.75, and no oxide of Hf or Zr could be checked. Other temperatures are nearly unchecked, and the cold values can be much lower still, as Si₃N₄'s was at 100 K.", "at_300_k_w_per_m_k": 1.28, "along_x_y_and_z_at_300_k_w_per_m_k": [1.31, 1.42, 1.12], "by_temperature_w_per_m_k": {"100 K": 0.539, "150 K": 0.818, "200 K": 1.02, "250 K": 1.17, "300 K": 1.28, "400 K": 1.42, "500 K": 1.5, "600 K": 1.55}}, "dielectric_response": {"method": "Perturbation theory in r²SCAN+rVV10 by our DFT code, on a shifted 2×2×2 mesh, with the ions' part from the harmonic modes at Γ. One soft mode can dominate that part in a cell.", "known_error": "These weren't themselves checked against measurements. In 356 oxide cells both constants were a median 2% above those of a method in VASP, whose static constant erred by about 25% against measured oxides. That one was 1.6 to 1.8 times too high for five of nine films with much La or Zr, and only 0.4 to 0.6 of the four highest measured constants, those of Nb₂O₅, SrTa₂O₆, LaLuO₃ and a bismuth borate.", "electronic_dielectric_constant": 4.93, "static_dielectric_constant": 28.8, "mean_born_charges_e": {"Al": 3.28, "O": -2.47, "Ti": 5.1}}, "notes_on_the_results": {"remarks": ["One melt gave no relaxation. The relaxation stalled."]}, "run_times": ["r²SCAN+rVV10 relaxation, perturbation theory with a field and Allen–Feldman sums in our DFT code (103 atoms): 470 s on 16 vCPUs (AMD EPYC)."]}